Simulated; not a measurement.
{"formula": "Ba2ZnSc(BO3)3", "space_group": "P-1", "property": "refractive index and optical absorption", "method": {"name": "r²SCAN by independent particles, moved to HSE06's gap, without excitons, local fields, phonons or spin–orbit coupling", "program": "dft", "known_error": "In our tests on 54 crystals with direct gaps over 1.2 eV, it missed the refractive index measured below the gap by 3% on average, while Abbe numbers were about a quarter too high, and absorption near the edge was often only half the measured."}, "notes": ["The remaining notes are on the crystal's structure and ground state.", "The gap in r²SCAN is typically 20 to 30% too narrow, by our tests."], "structure": {"cell": {"a": 6.434, "b": 8.354, "c": 9.123, "alpha": 112.25, "beta": 103.51, "gamma": 102.35}, "sites": [["Ba", "2i", 0.0511, 0.3689, 0.2645], ["Ba", "2i", 0.2411, 0.9076, 0.2971], ["Zn", "2i", 0.4047, 0.2171, 0.0263], ["Sc", "2i", 0.3172, 0.3277, 0.6549], ["B", "2i", 0.1672, 0.9683, 0.6762], ["B", "2i", 0.2763, 0.521, 0.9852], ["B", "2i", 0.4477, 0.6885, 0.62], ["O", "2i", 0.0137, 0.1767, 0.4548], ["O", "2i", 0.1426, 0.3802, 0.8277], ["O", "2i", 0.1705, 0.0058, 0.8376], ["O", "2i", 0.2776, 0.548, 0.6088], ["O", "2i", 0.3091, 0.6998, 0.0104], ["O", "2i", 0.3273, 0.0759, 0.6454], ["O", "2i", 0.3716, 0.4823, 0.1155], ["O", "2i", 0.3857, 0.1902, 0.2266], ["O", "2i", 0.4559, 0.7055, 0.4767]], "relaxed_in": "r²SCAN", "starting_structure": "a calculated one from the Open Quantum Materials Database"}, "values": {"refractive_index_at_long_wavelengths": 1.75, "electronic_permittivity": 3.08, "refractive_index_at_589_nm": 1.78, "refractive_index_at_589_nm_by_polarisation": {"at 34° from a": 1.74, "along c": 1.79, "at 55° from b": 1.8}, "birefringence_at_long_wavelengths": 0.054, "birefringence_at_589_nm": 0.058, "abbe_number": 53, "onset_of_direct_absorption_at_1_per_μm_eV": 6.29, "onset_above_band_gap_eV": 0.29, "onset_of_direct_absorption_at_10_per_μm_eV": 6.56, "direct_absorption_at_589_nm_per_μm": 0, "efficiency_of_an_ideal_solar_cell_0.5_μm_thick_by_direct_absorption_percent": 0.0}, "ground_state": {"method": "r²SCAN", "program": "dft", "energy_above_hull_meV_per_atom": 0, "magnetic_order": "none"}, "notes_on_the_results": {"notes": ["Every transition is moved up by 1.17 eV, which makes the least direct gap 6.04 eV, as in HSE06. The band gap in HSE06 is 6.00 eV, and without phonons nothing is absorbed between the two.", "The transition across r²SCAN's least direct gap, at Γ, is weak: its Kane energy 2|p|²/m is 0.25 eV, as a mean over polarisations. That is summed over the 2 transitions within about 0.03 eV of the lowest. The first transition at that point whose mean Kane energy is 1 eV or more lies 0.68 eV higher.", "Some polarisation reaches 1 per μm at 6.17 eV, and at 6.44 eV all of them do, a spread of 0.28 eV. The first polarisation lies at 33° from c and the last at 24° from b, 82° apart.", "Up to 13 eV, the mean ε₂, smoothed, has a peak of 3.6 at 9.8 eV.", "The onsets share the error of HSE06's gap. In our tests on crystals other than halides to which it gave 4 to 6 eV, HSE06 missed 14 measured band gaps by 0.4 eV on average, nearly always too narrow, and 28 edges of absorption by as much, either way."]}, "run_times": {"this_property": ["HSE06 single point with band energies (32 atoms, 12 k-points, bands at 5 k-points): 42 s on 16 vCPUs (AMD EPYC).", "r²SCAN single point with independent-particle optics, 2 runs (32 atoms, 45 k-points): 20 s (1 k-point for the optics, 89 empty bands) and 8.3 min (122 empty bands) on 16 vCPUs (AMD EPYC).", "Together these used 2.5 vCPU-hours."]}}